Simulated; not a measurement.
{"formula": "Cu2GeF8", "space_group": "C2/m", "property": "electric field gradients and quadrupole couplings", "method": {"name": "r²SCAN+U+rVV10 (U = 3 eV on Cu)", "program": "dft", "known_error": "In our tests on 74 crystals, none a known magnet or with a U, 83 quadrupole couplings lay typically 10% from the measured ones, but small ones can be far off, and in four salts with nearly degenerate d orbitals Fe's Mössbauer splittings were mostly 1.6 to 3 times too large."}, "notes": ["The gradients are for atoms at rest. Vzz is the tensor's principal value of largest size. A coupling is the size of eQVzz/h, for the isotope's tabulated quadrupole moment Q (Stone, IAEA, INDC(NDS)-0833, 2021). A site's number counts its element's sites in the structure's order.", "The gradients are those of the magnetic state, whose order, uneven filling of the orbitals or slight distortion can give a site a gradient or an asymmetry that the structure's symmetry forbids. Where it makes a site's atoms differ, the largest is given. An NQR line leaves out the hyperfine field of that order, which would split it.", "The remaining notes are on the crystal's structure and ground state.", "In our tests on five chlorides and bromides, the gap in r²SCAN with a U was up to 1.5 eV too narrow. We have tested no fluoride, whose gap may be several eV too narrow.", "r²SCAN+U+rVV10 can choose the wrong magnetic order, or give one to a crystal that really has none."], "caution": "Some of these results are doubtful; see the notes after them.", "structure": {"cell": {"a": 7.84, "b": 7.089, "c": 4.697, "beta": 103.6}, "sites": [["Cu", "4i", 0.3218, 0, 0.528], ["Ge", "2a", 0, 0, 0], ["F", "4i", 0.1624, 0, 0.7821], ["F", "4i", 0.4439, 0, 0.2352], ["F", "8j", 0.1267, 0.1723, 0.2417]], "relaxed_in": "r²SCAN+U+rVV10 (U = 3 eV on Cu)", "starting_structure": "a calculated one from the Alexandria database"}, "values": {"sites": {"Cu": {"Vzz_1e21_V_per_m2": -20.4, "asymmetry": 0.88, "Vzz_axis": "along b", "isotope": "63Cu", "quadrupole_coupling_size_MHz": 108, "highest_NQR_line_MHz": 60.7}, "Ge": {"Vzz_1e21_V_per_m2": 3.51, "asymmetry": 0.94, "isotope": "73Ge", "quadrupole_coupling_size_MHz": 16.6, "highest_NQR_line_MHz": 2.56}, "F1": {"Vzz_1e21_V_per_m2": 19.2, "asymmetry": 0.04}, "F2": {"Vzz_1e21_V_per_m2": -9.97, "asymmetry": 0.7}, "F3": {"Vzz_1e21_V_per_m2": 13.9, "asymmetry": 0.45}}}, "ground_state": {"method": "r²SCAN+U+rVV10", "program": "dft", "energy_above_hull_meV_per_atom": 86, "magnetic_order": "antiferromagnetic"}, "notes_on_the_results": {"notes": ["By Löwdin's projections, Cu's d orbitals hold 9.16 electrons, and dxy + dx²−y² − (dxz + dyz)/2 − dz² is −0.72, with z along the axis of Vzz. These counts move charge from anions to cations, so they compare only between sites with like neighbours, and to about 0.03 electron. A positive imbalance makes Vzz more positive, but uneven p orbitals, which aren't counted, often outweigh it.", "Where the asymmetry is near 1, Vzz's sign and axis say little.", "The remaining notes are on the crystal's structure and ground state.", "The electrons with a U may settle in several states, and this is the lowest that a search found in this cell."]}, "run_times": {"this_property": ["r²SCAN+U+rVV10 single point with electric field gradients (22 atoms, 162 k-points, spin-polarised): 27 s on 16 vCPUs (AMD EPYC).", "r²SCAN+U+rVV10 single point (22 atoms, 162 k-points, spin-polarised): 32 s on 16 vCPUs (AMD EPYC).", "Together these used 16 vCPU-minutes."]}}